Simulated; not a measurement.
{"formula": "VMoNi2", "space_group": "P4/mmm", "property": "electric field gradients and quadrupole couplings", "method": {"name": "r²SCAN", "program": "our DFT code", "known_error": "In our tests on 74 crystals, 83 quadrupole couplings of various elements lay typically 10% from the measured ones, and within 25% four times in five, though small ones can be far off."}, "notes": ["The gradients are for atoms at rest. Vzz is the tensor's principal value of largest size. A coupling is the size of eQVzz/h, for the isotope's tabulated quadrupole moment Q (Stone, IAEA, INDC(NDS)-0833, 2021).", "The gradient at Ni is less sure than the known error says. In our repeats of gradients over 0.3 × 10²¹ V/m² that passed our other checks, our DFT code's and VASP's sizes differed by over a quarter at 17 of 48 sites of Ni and 12 of 44 of Ir, against 4% of all others."], "caution": "Some of these results are doubtful; see the notes after them.", "structure": {"cell": {"a": 3.609, "c": 3.757}, "sites": [["V", "1a", 0, 0, 0], ["Mo", "1c", 0.5, 0.5, 0], ["Ni", "2e", 0, 0.5, 0.5]], "relaxed_in": "r²SCAN", "starting_structure": "a calculated one from the Alexandria database"}, "values": {"sites": {"V": {"Vzz_1e21_V_per_m2": 1.91, "asymmetry": 0.0, "Vzz_axis": "along c", "isotope": "51V", "quadrupole_coupling_size_MHz": 2.41, "highest_NQR_line_MHz": 0.516}, "Mo": {"Vzz_1e21_V_per_m2": -0.97, "asymmetry": 0.0, "isotope": "95Mo", "quadrupole_coupling_size_MHz": 0.514, "highest_NQR_line_MHz": 0.154}, "Ni": {"Vzz_1e21_V_per_m2": -0.43, "asymmetry": 0.14, "isotope": "61Ni", "quadrupole_coupling_size_MHz": 1.69, "highest_NQR_line_MHz": 0.847}}}, "ground_state": {"method": "r²SCAN", "program": "our DFT code", "energy_above_hull_meV_per_atom": 98, "magnetic_order": "none"}, "notes_on_the_results": {"notes": ["By Löwdin's projections, V's d orbitals hold 3.97 electrons, and dxy + dx²−y² − (dxz + dyz)/2 − dz² is +0.22, with z along the axis of Vzz. These counts move charge from anions to cations, so they compare only between sites with like neighbours, and to about 0.03 electron. A positive imbalance makes Vzz more positive, but uneven p orbitals, which aren't counted, often outweigh it.", "At Mo and Ni, a coarser mesh of k-points may change the gradient by up to a quarter, or by 0.04 × 10²¹ V/m² where it is small."]}, "run_times": {"this_property": ["Our DFT code, r²SCAN single point with electric field gradients (4 atoms, 20,328 k-points): 37 s on 16 vCPUs (Intel Xeon).", "Our DFT code, r²SCAN single point with electric field gradients (4 atoms, 7,680 k-points): 76 s on 4 vCPUs (Intel Xeon).", "Our DFT code, r²SCAN single point (4 atoms, 4,056 k-points): 17 s on 4 vCPUs (Intel Xeon).", "Together these used 16 vCPU-minutes."]}}